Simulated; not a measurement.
{"conductor": "RhAl (CsCl type)", "space_group": "Pm-3m (221)", "shape": "a free-standing wire along [110]", "atoms_in_the_bare_cut's_repeat": "Al29Rh29", "nominal_diameter_nm_at_r²SCAN's_lattice": 1.52, "series": ["The wires of RhAl (CsCl type) along [110]"], "about": "The ballistic conductance counts the channels that are open along the current, with the atoms at rest. It's the most that this perfect periodic structure could pass, with ideal contacts, and isn't a resistivity: a real line conducts far less once it's longer than a mean free path, and roughness can scatter its surface's states most.", "method": "Plane-wave PAW DFT in VASP, in r²SCAN, PBEsol and RPBE, at 450 eV, with the datasets Al and Rh_pv, about 11 Å of vacuum and no dipole correction. The structure is r²SCAN's, and in PBEsol and RPBE it's scaled evenly to that method's own bulk volume, without being relaxed again. The self-consistent run, which gives the work function, has a Gaussian smearing of 0.06 eV, and k-points that span 60 Å or more. In its fixed potential we took the bands and their slopes at 45 k-points in r²SCAN, on a mesh that is 3 times as fine near the Fermi level. Our own script then continued each level linearly across its cell of that mesh, found the chemical potential at 300 K, and averaged the number of open channels over the electrons' energies. The bulk's values are calculated likewise, along the same direction. The nominal diameter and cross-section are those of a cylinder that holds the conductor's atoms at the bulk's mean volume for an atom. The excess energy is at 0 K, over as much of the bulk crystal as its atoms make. 1 fΩ m² is 10⁻¹⁵ Ω m², and one quantum is 77.5 µS.", "structure_found_by": "Of the round cuts of about this diameter through the crystal, we took the one that breaks the fewest bonds for its girth and keeps near the formula, by a count of bonds and not by DFT. It keeps r²SCAN's bulk lattice along its axis, in the shortest repeat. PBEsol relaxed all its atoms, both as cut and from a shaken start with no symmetry. The shaken one ended no lower, to within 15 meV, so r²SCAN then relaxed the other. Longer repeats and other packings weren't searched, so it needn't be the lowest form, and a real wire might reconstruct or break up. r²SCAN's relaxation has 0.1 eV of smearing, and k-points that span 40 Å or more. With those it also tried a start with parallel moments and one with mixed signs. The cell is 0.022 eV lower with moments, so it was relaxed again with them, and the other methods start from those. Each method's final run also started from larger moments, whose state is taken, with no further relaxation, if it's over 3 meV lower. Another magnetic order may be lower still.", "tests": "Our sums gave free electrons' exact conductance within 1% in one, two and three dimensions, but they can miscount at a node or a small gap, usually upwards, unless the mesh there is very fine. Several metals' bulk conductances are within about 1% of those that a second code, our DFT code, gave by another method, and CoSi's and CuAl2's within 3%. A finer mesh moved most tested bulks' by at most about 1%. In six wires, of Cu, Ru, Mo, NiAl, CoSi and NbAs, a cutoff of 600 eV, 5 Å more vacuum or denser k-points in the self-consistent run moved r²SCAN's conductance by at most 1.3%, its excess energy by 0.2% and its work function by 0.09 eV (2%). Two other settings matter more. ", "lab_check": "The conductance hasn't been checked against measurements. The work functions missed our check, on 24 clean faces of ten elements, in films of 1.5 nm or more, against Derry, Kern and Worth's recommended values (as arXiv:1902.07811 quotes them). On average r²SCAN's were 0.28 eV (5.9%) off, PBEsol's 0.20 eV (4.2%) and RPBE's 0.41 eV (8.7%), mostly too low, where our mark was 5%. Their changes between faces were 38 to 43% off, against a mark of 35%, though about 89% had the right sign.", "doubts": ["Some of these results are doubtful; see the notes after them."], "results": {"r²SCAN": {"ballistic_conductance_along": {"[110]": {"in_quanta_of_2e2_over_h": 8.0, "per_area_of_the_cross_section_per_fOhm_m2": 0.341, "the_bulk's_per_fOhm_m2": 0.412, "over_the_bulk's": 0.828, "quanta_with_the_chemical_potential_shifted_by_eV": {"-0.2": 7.39, "-0.1": 8.8, "+0.1": 8.16, "+0.2": 8.65}, "percent_in_the_up_spin": 50, "conductivity_over_the_bulk's_if_all_states_had_one_lifetime": 0.487}}, "density_of_states_at_the_chemical_potential_per_eV_and_atom_of_the_conductor": 0.236, "the_bulk's_density_of_states": 0.217, "work_function_eV": 4.18, "excess_energy_eV_per_atom": 0.545, "excess_energy_per_nominal_surface_J_m2": 2.52, "moments_in_the_atoms'_spheres_muB": {"least": -0.01, "most": 0.13, "sum": 0.96}}, "PBEsol": {"lengths_scaled_by": 0.9982, "ballistic_conductance_along": {"[110]": {"in_quanta_of_2e2_over_h": 7.8, "per_area_of_the_cross_section_per_fOhm_m2": 0.334, "the_bulk's_per_fOhm_m2": 0.423, "over_the_bulk's": 0.789, "quanta_with_the_chemical_potential_shifted_by_eV": {"-0.2": 7.46, "-0.1": 8.71, "+0.1": 8.69, "+0.2": 7.91}, "percent_in_the_up_spin": 52, "conductivity_over_the_bulk's_if_all_states_had_one_lifetime": 0.371}}, "density_of_states_at_the_chemical_potential_per_eV_and_atom_of_the_conductor": 0.436, "the_bulk's_density_of_states": 0.233, "work_function_eV": 4.25, "excess_energy_eV_per_atom": 0.561, "excess_energy_per_nominal_surface_J_m2": 2.6, "moments_in_the_atoms'_spheres_muB": {"least": 0.0, "most": 0.07, "sum": 0.48}}, "RPBE": {"lengths_scaled_by": 1.0138, "ballistic_conductance_along": {"[110]": {"in_quanta_of_2e2_over_h": 7.59, "per_area_of_the_cross_section_per_fOhm_m2": 0.315, "the_bulk's_per_fOhm_m2": 0.42, "over_the_bulk's": 0.75, "quanta_with_the_chemical_potential_shifted_by_eV": {"-0.2": 7.43, "-0.1": 8.37, "+0.1": 8.81, "+0.2": 8.17}, "percent_in_the_up_spin": 52, "conductivity_over_the_bulk's_if_all_states_had_one_lifetime": 0.388}}, "density_of_states_at_the_chemical_potential_per_eV_and_atom_of_the_conductor": 0.384, "the_bulk's_density_of_states": 0.254, "work_function_eV": 4.07, "excess_energy_eV_per_atom": 0.461, "excess_energy_per_nominal_surface_J_m2": 2.07, "moments_in_the_atoms'_spheres_muB": {"least": 0.0, "most": 0.09, "sum": 0.65}}}, "agreement_on_the_conductance_per_area": {"[110]": {"range_across_methods_as_percent_of_their_mean": 8, "it_is": "below the bulk's in every method"}}, "inside_the_wire": {"about": "In r²SCAN. The shares of the conductance along [110] weigh each state by its projections on the atoms' spheres, which favour d orbitals.", "a_bond_joins_atoms_of_the_ideal_cut_within_A": 3.09, "percent_of_the_bulk's_bonds_lost": 18, "mean_change_in_a_bond's_length_percent": -1.0, "widest_distance_across_between_nuclei_A": 14.3, "percent_of_atoms_that_lost_a_bond": 55, "percent_of_the_conductance_on_those": 72}, "structure_in_r²SCAN": {"repeat_A": [[4.2107, 0.0, 0.0]], "currents'_directions": {"[110]": [1.0, 0.0, 0.0]}, "atoms_A": [["Rh", 0.0, 6.425, 10.406], ["Al", 2.105, 6.425, 11.894], ["Al", 2.105, 6.425, 8.914], ["Rh", 2.105, 8.5, 10.407], ["Rh", 2.105, 4.35, 10.407], ["Al", 0.0, 8.501, 11.867], ["Al", 0.0, 4.349, 11.867], ["Rh", 0.0, 6.425, 13.389], ["Al", 0.0, 8.533, 8.894], ["Al", 0.0, 4.317, 8.894], ["Rh", 2.105, 8.513, 13.373], ["Rh", 2.105, 4.337, 13.373], ["Rh", 0.0, 6.425, 7.466], ["Al", 2.105, 6.425, 14.858], ["Rh", 2.105, 8.489, 7.481], ["Rh", 2.105, 4.361, 7.481], ["Rh", 0.0, 10.569, 10.404], ["Rh", 0.0, 2.28, 10.404], ["Al", 2.105, 10.621, 11.861], ["Al", 2.105, 2.229, 11.861], ["Al", 0.0, 8.555, 14.828], ["Al", 0.0, 4.295, 14.828], ["Al", 2.105, 10.618, 8.92], ["Al", 2.105, 2.232, 8.92], ["Rh", 0.0, 10.564, 13.297], ["Rh", 0.0, 2.286, 13.297], ["Al", 2.105, 6.425, 5.899], ["Al", 0.0, 8.548, 5.911], ["Al", 0.0, 4.302, 5.911], ["Rh", 0.0, 6.425, 16.381], ["Rh", 0.0, 10.557, 7.417], ["Rh", 0.0, 2.292, 7.417], ["Al", 2.105, 10.683, 14.905], ["Al", 2.105, 2.167, 14.905], ["Rh", 2.105, 8.511, 16.39], ["Rh", 2.105, 4.34, 16.39], ["Rh", 2.105, 12.633, 10.413], ["Rh", 2.105, 0.217, 10.413], ["Al", 0.0, 12.8, 11.805], ["Al", 0.0, 0.05, 11.805], ["Rh", 0.0, 6.425, 4.614], ["Al", 2.105, 10.621, 6.03], ["Al", 2.105, 2.229, 6.03], ["Al", 0.0, 12.73, 8.86], ["Al", 0.0, 0.12, 8.859], ["Rh", 2.105, 8.58, 4.674], ["Rh", 2.105, 4.271, 4.674], ["Rh", 2.105, 12.625, 13.321], ["Rh", 2.105, 0.225, 13.321], ["Rh", 0.0, 10.625, 16.158], ["Rh", 0.0, 2.225, 16.158], ["Al", 2.105, 6.425, 17.66], ["Rh", 2.105, 12.557, 7.522], ["Rh", 2.105, 0.293, 7.522], ["Al", 0.0, 8.668, 17.616], ["Al", 0.0, 4.182, 17.616], ["Al", 0.0, 12.656, 14.629], ["Al", 0.0, 0.194, 14.629]], "their_moments_muB": [0.0, 0.0, 0.0, 0.01, 0.01, 0.0, 0.0, 0.01, 0.0, 0.0, 0.02, 0.02, 0.0, 0.0, 0.0, 0.0, 0.04, 0.04, 0.0, 0.0, 0.0, 0.0, 0.0, 0.0, 0.06, 0.06, 0.0, 0.0, 0.0, 0.0, 0.0, 0.0, 0.0, 0.0, 0.0, 0.0, 0.11, 0.11, 0.01, 0.01, 0.0, 0.0, 0.0, 0.0, 0.0, 0.0, 0.0, 0.09, 0.09, 0.0, 0.0, 0.0, 0.04, 0.04, 0.0, 0.0, 0.01, 0.01]}, "notes_on_the_results": {"doubts": ["It has moments in r²SCAN, unlike the bulk in these runs. r²SCAN tends to overestimate a metal's moments, so they may be too large or spurious.", "Its moments gain only 22 meV, on few k-points, and weren't checked on denser ones, which removed some such gains in other wires."]}, "run_times": ["r²SCAN relaxation of a bulk crystal, in VASP, 2 runs (2 atoms): 19 to 41 s each on 16 vCPUs (AMD EPYC, Intel Xeon).", "r²SCAN bands of a bulk crystal, in VASP (2 atoms): 330 s on 16 vCPUs (AMD EPYC).", "PBEsol relaxation of a bulk crystal, in VASP, 2 runs (2 atoms): 8 to 13 s each on 16 vCPUs (AMD EPYC).", "PBEsol bands of a bulk crystal, in VASP (2 atoms): 99 s on 16 vCPUs (AMD EPYC).", "RPBE relaxation of a bulk crystal, in VASP, 2 runs (2 atoms): 7 to 17 s each on 16 vCPUs (Intel Xeon).", "RPBE bands of a bulk crystal, in VASP (2 atoms): 109 s on 16 vCPUs (AMD EPYC).", "PBEsol relaxation of a wire, in VASP, 2 runs (58 atoms): 1,953 to 2,496 s each on 32 vCPUs (AMD EPYC, Intel Xeon).", "r²SCAN relaxation of a wire, in VASP, 2 runs (58 atoms): 2,238 to 2,525 s each on 32 vCPUs (AMD EPYC).", "r²SCAN single point of a wire, in VASP, 3 runs (58 atoms): 2,866 to 5,037 s each on 32 vCPUs (AMD EPYC).", "r²SCAN bands of a wire, in VASP (58 atoms): 31,754 s on 32 vCPUs (Intel Xeon).", "r²SCAN single point of a bulk crystal, in VASP (2 atoms): 164 s on 16 vCPUs (Intel Xeon).", "PBEsol bands of a wire, in VASP (58 atoms): 11,784 s on 32 vCPUs (AMD EPYC).", "PBEsol single point of a wire, in VASP (58 atoms): 2,758 s on 32 vCPUs (Intel Xeon).", "PBEsol single point of a bulk crystal, in VASP (2 atoms): 84 s on 16 vCPUs (Intel Xeon).", "RPBE bands of a wire, in VASP (58 atoms): 14,821 s on 32 vCPUs (AMD EPYC).", "RPBE single point of a wire, in VASP (58 atoms): 2,287 s on 32 vCPUs (AMD EPYC).", "RPBE single point of a bulk crystal, in VASP (2 atoms): 78 s on 16 vCPUs (AMD EPYC)."]}